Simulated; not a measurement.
{"series": "surface segregation, as the dopant changes (crystal: Ge; face: (111); cover: H)", "what_changes": "the dopant", "about": "These values are gathered from the members' own records, and the series may have further members that aren't given here. A pair of members is compared in the methods that have both. The methods disagree on it if two put it in opposite orders, each by more than any stated margin, and it's otherwise too close to tell if one is within that margin. Signs are counted likewise. A percentage is null where the mean size is within the margin. Agreement between methods doesn't show that they're right.", "quantities": [{"quantity": "the segregation energy from a deep layer to the lowest site in the outermost layer of the atoms that it replaces, with any cover left in place, in eV", "methods_and_checks": ["Plane-wave PAW DFT on slabs in the DFT code, with no zero-point terms. The structures were relaxed with r²SCAN+rVV10, and any other method is a single point on those. This sort of step missed our check against measurements. Against 6 measured segregation enthalpies on Si(001) and Ge(001), r²SCAN+rVV10 was off by 0.29 eV on average (53% of their mean size), and too low in 4. On the same structures the error was 0.30 eV (53%) in HSE06-D3(BJ), 0.26 eV (47%) in rev-vdW-DF2, 0.28 eV (51%) in RPBE. Of 9 differences over 0.3 eV between those cases, r²SCAN+rVV10 had the right sign in 8, and was off by 0.39 eV (72%) on average. The references are all one laboratory's, from growth that may not have reached equilibrium, and no compound was checked. RPBE has no dispersion term, so can put a state that dispersion binds, as it does a large adsorbed molecule, far too high. The methods' agreement is therefore also counted without it. "], "members": [{"member": "Al", "r²SCAN+rVV10": 0.12, "HSE06-D3(BJ)": 0.14, "rev-vdW-DF2": 0.09, "RPBE": 0.12}, {"member": "As", "r²SCAN+rVV10": 0.13, "HSE06-D3(BJ)": 0.11, "rev-vdW-DF2": 0.18, "RPBE": 0.22}, {"member": "B", "r²SCAN+rVV10": -0.36, "HSE06-D3(BJ)": -0.39, "rev-vdW-DF2": -0.4, "RPBE": -0.46}, {"member": "Bi", "r²SCAN+rVV10": -0.05, "HSE06-D3(BJ)": 0.03, "rev-vdW-DF2": 0.07, "RPBE": 0.03}, {"member": "C", "r²SCAN+rVV10": -1.23, "HSE06-D3(BJ)": -1.34, "rev-vdW-DF2": -1.2, "RPBE": -1.32}, {"member": "Ga", "r²SCAN+rVV10": 0.22, "HSE06-D3(BJ)": 0.23, "rev-vdW-DF2": 0.19, "RPBE": 0.19}, {"member": "In", "r²SCAN+rVV10": 0.1, "HSE06-D3(BJ)": 0.13, "rev-vdW-DF2": 0.08, "RPBE": 0.06}, {"member": "N", "r²SCAN+rVV10": -1.35, "HSE06-D3(BJ)": -1.5, "rev-vdW-DF2": -1.27, "RPBE": -1.39}, {"member": "P", "r²SCAN+rVV10": -0.16, "HSE06-D3(BJ)": -0.21, "rev-vdW-DF2": -0.08, "RPBE": -0.07}, {"member": "Pb", "r²SCAN+rVV10": 0.17, "HSE06-D3(BJ)": 0.22, "rev-vdW-DF2": 0.16, "RPBE": 0.16}, {"member": "S", "note": "Its own record lists a doubt.", "r²SCAN+rVV10": -0.68, "HSE06-D3(BJ)": -0.69, "rev-vdW-DF2": -0.6, "RPBE": -0.67}, {"member": "Sb", "r²SCAN+rVV10": 0.33, "HSE06-D3(BJ)": 0.34, "rev-vdW-DF2": 0.37, "RPBE": 0.43}, {"member": "Se", "note": "Its own record lists a doubt.", "r²SCAN+rVV10": -0.64, "HSE06-D3(BJ)": -0.77, "rev-vdW-DF2": -0.52, "RPBE": -0.53}, {"member": "Si", "r²SCAN+rVV10": -0.15, "HSE06-D3(BJ)": -0.15, "rev-vdW-DF2": -0.16, "RPBE": -0.15}, {"member": "Sn", "r²SCAN+rVV10": 0.08, "HSE06-D3(BJ)": 0.11, "rev-vdW-DF2": 0.07, "RPBE": 0.08}, {"member": "Te", "note": "Its own record lists a doubt.", "r²SCAN+rVV10": 0.64, "HSE06-D3(BJ)": 0.51, "rev-vdW-DF2": 0.85, "RPBE": 0.97}], "agreement": {"margin": 0.03, "all methods but RPBE": {"on_each_member's_sign": {"agree": 15, "disagree": 1}, "on_each_pair's_order": {"agree": 106, "disagree": 2, "too_close_to_tell": 12}}, "all methods": {"on_each_member's_sign": {"agree": 15, "disagree": 1}, "on_each_pair's_order": {"agree": 106, "disagree": 3, "too_close_to_tell": 11}}, "HSE06-D3(BJ) against r²SCAN+rVV10": {"on_each_member's_sign": {"agree": 15, "disagree": 0, "too_close_to_tell": 1}, "on_each_pair's_order": {"agree": 111, "disagree": 1, "too_close_to_tell": 8}, "mean_difference": -0.025, "mean_absolute_difference_as_percent_of_the_mean_size": 13.4, "mean_absolute_difference_in_changes_between_members_as_percent_of_their_mean_size": 13.1}, "rev-vdW-DF2 against r²SCAN+rVV10": {"on_each_member's_sign": {"agree": 15, "disagree": 1}, "on_each_pair's_order": {"agree": 108, "disagree": 0, "too_close_to_tell": 12}, "mean_difference": 0.0413, "mean_absolute_difference_as_percent_of_the_mean_size": 15.0, "mean_absolute_difference_in_changes_between_members_as_percent_of_their_mean_size": 13.0}, "RPBE against r²SCAN+rVV10": {"on_each_member's_sign": {"agree": 15, "disagree": 0, "too_close_to_tell": 1}, "on_each_pair's_order": {"agree": 111, "disagree": 1, "too_close_to_tell": 8}, "mean_difference": 0.0312, "mean_absolute_difference_as_percent_of_the_mean_size": 17.5, "mean_absolute_difference_in_changes_between_members_as_percent_of_their_mean_size": 17.9}}}, {"quantity": "the segregation energy from a deep layer to the lowest site in the second outermost layer of the atoms that it replaces, with any cover left in place, in eV", "methods_and_checks": ["Plane-wave PAW DFT on slabs in the DFT code, with no zero-point terms. The structures were relaxed with r²SCAN+rVV10, and any other method is a single point on those. This sort of step missed our check against measurements. Against 6 measured segregation enthalpies on Si(001) and Ge(001), r²SCAN+rVV10 was off by 0.29 eV on average (53% of their mean size), and too low in 4. On the same structures the error was 0.30 eV (53%) in HSE06-D3(BJ), 0.26 eV (47%) in rev-vdW-DF2, 0.28 eV (51%) in RPBE. Of 9 differences over 0.3 eV between those cases, r²SCAN+rVV10 had the right sign in 8, and was off by 0.39 eV (72%) on average. The references are all one laboratory's, from growth that may not have reached equilibrium, and no compound was checked. RPBE has no dispersion term, so can put a state that dispersion binds, as it does a large adsorbed molecule, far too high. The methods' agreement is therefore also counted without it. "], "members": [{"member": "Al", "r²SCAN+rVV10": 0.07, "HSE06-D3(BJ)": 0.09, "rev-vdW-DF2": 0.06, "RPBE": 0.07}, {"member": "As", "note": "On a finer k-mesh, r²SCAN+rVV10 gives 0.05 eV.", "r²SCAN+rVV10": 0.07, "HSE06-D3(BJ)": 0.06, "rev-vdW-DF2": 0.1, "RPBE": 0.13}, {"member": "B", "r²SCAN+rVV10": -0.1, "HSE06-D3(BJ)": -0.12, "rev-vdW-DF2": -0.12, "RPBE": -0.14}, {"member": "Bi", "r²SCAN+rVV10": 0.07, "HSE06-D3(BJ)": 0.14, "rev-vdW-DF2": 0.11, "RPBE": 0.12}, {"member": "C", "r²SCAN+rVV10": -0.54, "HSE06-D3(BJ)": -0.62, "rev-vdW-DF2": -0.51, "RPBE": -0.51}, {"member": "Ga", "r²SCAN+rVV10": 0.11, "HSE06-D3(BJ)": 0.13, "rev-vdW-DF2": 0.09, "RPBE": 0.09}, {"member": "In", "r²SCAN+rVV10": -0.02, "HSE06-D3(BJ)": 0.02, "rev-vdW-DF2": -0.03, "RPBE": -0.02}, {"member": "N", "r²SCAN+rVV10": -0.59, "HSE06-D3(BJ)": -0.69, "rev-vdW-DF2": -0.5, "RPBE": -0.45}, {"member": "P", "r²SCAN+rVV10": -0.03, "HSE06-D3(BJ)": -0.08, "rev-vdW-DF2": 0.04, "RPBE": 0.09}, {"member": "Pb", "r²SCAN+rVV10": -0.04, "HSE06-D3(BJ)": 0.02, "rev-vdW-DF2": -0.03, "RPBE": -0.03}, {"member": "S", "note": "Its own record lists a doubt.", "r²SCAN+rVV10": -0.57, "HSE06-D3(BJ)": -0.56, "rev-vdW-DF2": -0.55, "RPBE": -0.62}, {"member": "Sb", "r²SCAN+rVV10": 0.12, "HSE06-D3(BJ)": 0.14, "rev-vdW-DF2": 0.15, "RPBE": 0.18}, {"member": "Se", "note": "Its own record lists a doubt.", "r²SCAN+rVV10": -0.58, "HSE06-D3(BJ)": -0.74, "rev-vdW-DF2": -0.54, "RPBE": -0.53}, {"member": "Si", "r²SCAN+rVV10": -0.02, "HSE06-D3(BJ)": -0.02, "rev-vdW-DF2": -0.02, "RPBE": -0.02}, {"member": "Sn", "r²SCAN+rVV10": -0.03, "HSE06-D3(BJ)": 0.01, "rev-vdW-DF2": -0.02, "RPBE": -0.02}, {"member": "Te", "note": "Its own record lists a doubt.", "r²SCAN+rVV10": -0.96, "HSE06-D3(BJ)": -0.99, "rev-vdW-DF2": -0.96, "RPBE": -1.16}], "agreement": {"margin": 0.03, "all methods but RPBE": {"on_each_member's_sign": {"agree": 11, "disagree": 1, "too_close_to_tell": 4}, "on_each_pair's_order": {"agree": 95, "disagree": 6, "too_close_to_tell": 19}}, "all methods": {"on_each_member's_sign": {"agree": 11, "disagree": 1, "too_close_to_tell": 4}, "on_each_pair's_order": {"agree": 93, "disagree": 9, "too_close_to_tell": 18}}, "HSE06-D3(BJ) against r²SCAN+rVV10": {"on_each_member's_sign": {"agree": 11, "disagree": 0, "too_close_to_tell": 5}, "on_each_pair's_order": {"agree": 100, "disagree": 0, "too_close_to_tell": 20}, "mean_difference": -0.0106, "mean_absolute_difference_as_percent_of_the_mean_size": 18.6, "mean_absolute_difference_in_changes_between_members_as_percent_of_their_mean_size": 19.4}, "rev-vdW-DF2 against r²SCAN+rVV10": {"on_each_member's_sign": {"agree": 11, "disagree": 0, "too_close_to_tell": 5}, "on_each_pair's_order": {"agree": 96, "disagree": 0, "too_close_to_tell": 24}, "mean_difference": 0.0194, "mean_absolute_difference_as_percent_of_the_mean_size": 11.0, "mean_absolute_difference_in_changes_between_members_as_percent_of_their_mean_size": 9.9}, "RPBE against r²SCAN+rVV10": {"on_each_member's_sign": {"agree": 11, "disagree": 0, "too_close_to_tell": 5}, "on_each_pair's_order": {"agree": 94, "disagree": 2, "too_close_to_tell": 24}, "mean_difference": 0.0137, "mean_absolute_difference_as_percent_of_the_mean_size": 21.4, "mean_absolute_difference_in_changes_between_members_as_percent_of_their_mean_size": 22.9}}}, {"quantity": "the segregation energy from a deep layer to a bare top site, whose covering atom goes to the gas as half a molecule, in eV", "methods_and_checks": ["Plane-wave PAW DFT on slabs in the DFT code, with no zero-point terms. The structures were relaxed with r²SCAN+rVV10, and any other method is a single point on those. This sort of step missed our check against measurements. Against 6 measured segregation enthalpies on Si(001) and Ge(001), r²SCAN+rVV10 was off by 0.29 eV on average (53% of their mean size), and too low in 4. On the same structures the error was 0.30 eV (53%) in HSE06-D3(BJ), 0.26 eV (47%) in rev-vdW-DF2, 0.28 eV (51%) in RPBE. Of 9 differences over 0.3 eV between those cases, r²SCAN+rVV10 had the right sign in 8, and was off by 0.39 eV (72%) on average. The references are all one laboratory's, from growth that may not have reached equilibrium, and no compound was checked. RPBE has no dispersion term, so can put a state that dispersion binds, as it does a large adsorbed molecule, far too high. The methods' agreement is therefore also counted without it. "], "members": [{"member": "Al", "r²SCAN+rVV10": 0.39, "HSE06-D3(BJ)": 0.19, "rev-vdW-DF2": 0.5, "RPBE": 0.51}, {"member": "As", "r²SCAN+rVV10": -1.03, "HSE06-D3(BJ)": -1.08, "rev-vdW-DF2": -0.92, "RPBE": -1.08}, {"member": "B", "r²SCAN+rVV10": 0.63, "HSE06-D3(BJ)": 0.49, "rev-vdW-DF2": 0.7, "RPBE": 0.6}, {"member": "Bi", "r²SCAN+rVV10": -1.59, "HSE06-D3(BJ)": -1.59, "rev-vdW-DF2": -1.4, "RPBE": -1.53}, {"member": "Ga", "r²SCAN+rVV10": 0.28, "HSE06-D3(BJ)": 0.07, "rev-vdW-DF2": 0.36, "RPBE": 0.31}, {"member": "In", "r²SCAN+rVV10": 0.11, "HSE06-D3(BJ)": -0.08, "rev-vdW-DF2": 0.24, "RPBE": 0.2}, {"member": "N", "r²SCAN+rVV10": -0.8, "HSE06-D3(BJ)": -0.97, "rev-vdW-DF2": -0.77, "RPBE": -1.02}, {"member": "P", "r²SCAN+rVV10": -0.89, "HSE06-D3(BJ)": -0.96, "rev-vdW-DF2": -0.79, "RPBE": -0.98}, {"member": "S", "note": "Its own record lists a doubt.", "r²SCAN+rVV10": -1.26, "HSE06-D3(BJ)": -1.16, "rev-vdW-DF2": -1.19, "RPBE": -1.38}, {"member": "Sb", "r²SCAN+rVV10": -1.28, "HSE06-D3(BJ)": -1.31, "rev-vdW-DF2": -1.08, "RPBE": -1.2}, {"member": "Se", "note": "Its own record lists a doubt.", "r²SCAN+rVV10": -1.34, "HSE06-D3(BJ)": -1.39, "rev-vdW-DF2": -1.22, "RPBE": -1.32}, {"member": "Te", "note": "Its own record lists a doubt.", "r²SCAN+rVV10": -1.7, "HSE06-D3(BJ)": -1.66, "rev-vdW-DF2": -1.61, "RPBE": -1.75}], "agreement": {"margin": 0.03, "all methods but RPBE": {"on_each_member's_sign": {"agree": 11, "disagree": 1}, "on_each_pair's_order": {"agree": 63, "disagree": 1, "too_close_to_tell": 2}}, "all methods": {"on_each_member's_sign": {"agree": 11, "disagree": 1}, "on_each_pair's_order": {"agree": 63, "disagree": 3}}, "HSE06-D3(BJ) against r²SCAN+rVV10": {"on_each_member's_sign": {"agree": 11, "disagree": 1}, "on_each_pair's_order": {"agree": 64, "disagree": 0, "too_close_to_tell": 2}, "mean_difference": -0.0808, "mean_absolute_difference_as_percent_of_the_mean_size": 11.1, "mean_absolute_difference_in_changes_between_members_as_percent_of_their_mean_size": 12.5}, "rev-vdW-DF2 against r²SCAN+rVV10": {"on_each_member's_sign": {"agree": 12, "disagree": 0}, "on_each_pair's_order": {"agree": 63, "disagree": 0, "too_close_to_tell": 3}, "mean_difference": 0.108, "mean_absolute_difference_as_percent_of_the_mean_size": 11.5, "mean_absolute_difference_in_changes_between_members_as_percent_of_their_mean_size": 5.8}, "RPBE against r²SCAN+rVV10": {"on_each_member's_sign": {"agree": 12, "disagree": 0}, "on_each_pair's_order": {"agree": 63, "disagree": 2, "too_close_to_tell": 1}, "mean_difference": -0.0133, "mean_absolute_difference_as_percent_of_the_mean_size": 8.5, "mean_absolute_difference_in_changes_between_members_as_percent_of_their_mean_size": 12.1}}}]}